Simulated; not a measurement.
{"property": "migration barrier of a dopant or an impurity", "host": "Si2N2O", "host_structure": "orthorhombic", "guest": "Sb", "defect": "interstitial Sb", "charge": -1, "unpaired_electrons": 0, "choice_of_charge": "A rough first look in r²SCAN tried the charges +5, +3, +1 and −1, and set aside +5, for which it had no lowest form that held its carriers. This one was taken as the lowest of the rest over part of the gap. It needn't be the stable one at a given Fermi level.", "definition": "The highest point of the lowest path that was found on which the guest can travel without end in at least one direction, counted from the defect's lowest form (a form is a relaxed local minimum), at a fixed charge and spin. As for diffusion in equilibrium, the path needn't pass through that form, though a guest that starts there has to get out of it first. The guest may take a host atom's site while that atom stays beside it (within 3.3 Å for the lowest form, unless the path has a lower one, and about 4.7 Å on the way, or 0.3 Å more in the larger cell). It leaves out the energy to form the defect, and any trapping at others.", "method": "Plane-wave PAW DFT in our DFT code, on the host's r²SCAN lattice, with the supercell fixed and all atoms free. Forms were relaxed from many starts and joined by climbing-image elastic bands, in r²SCAN at 420 eV, in 80 sites with one mean-value k-point. The search then went on from its low forms and hops in 240 sites with the Γ point. In all it took 235 relaxations and 191 bands in r²SCAN. r²SCAN's barrier is from single points on the deciding structures, at 520 eV with one mean-value k-point. HSE06's adds to each of those the change from r²SCAN to HSE06 in the 80-site cell, where both relaxed the forms and the bands. HSE06 had no search of its own. The barrier has no spin polarisation. Single points at 420 eV, with the searches' k-points, then tested the lowest form and the highest saddle against r²SCAN's triplet and, if that lay under 2.5 eV above, against a start with opposite spins. Warnings about magnetism can come from those. A charged cell has a uniform background, and no correction, which would nearly cancel in a barrier. There is no zero-point, thermal, spin–orbit or added dispersion term.", "known_errors": "Against measured barriers of interstitials, r²SCAN missed 13 in covalent semiconductors, mostly silicon, by 0.11 eV on average (at worst 0.75 too low); 5 of H, Li and He in TiO₂, SnO₂ and In₂O₃ by 0.42 eV on average (at worst 1.15 too low); and 10 loosely measured ones, most in nitrides, by 0.43 eV on average (at worst 1.15 too low). HSE06 did about as well. None was of a halogen or in HfO₂, ZrO₂ or Al₂O₃, and a measured barrier can include trapping or be along a harder direction. The search can miss a lower form or path. A second one, with other random starts and twice the effort, moved 3 of 97 barriers by over 0.1 eV. VASP, on the same structures, came within 0.02 eV of 18 r²SCAN barriers of closed-shell defects in hosts with a gap, on average, and 0.11 at worst.", "migration_barrier_eV": {"r2SCAN": 0.8, "HSE06": 0.75}, "r2SCAN_barrier_is_for_travel": "along [0 0 1]", "directions": {"about": "These are r²SCAN's as relaxed, and those by extent count from form A. Directions and planes are in the conventional cell, and stand for their equivalents, which together may span more dimensions than one path does. All but the lowest had a lighter search, and so are upper bounds.", "r2SCAN_barriers_by_extent_of_travel_eV": {"along [0 0 1]": 0.8}}, "path": {"about": "Structures and energies here are r²SCAN's as relaxed, before the final single points, and energies count from form A. A letter stands for all of a form's copies by symmetry, and a hop may be taken either way. Up to five of the lowest forms are listed, with those on the path. Other atoms than those named may lie well off their sites.", "forms": {"A": {"r2SCAN_energy_eV": 0.0, "is": "Sb between the sites, with a displaced O atom 2.0 Å from it. Nearest to the guest are 1 O at 1.97 Å and 2 Si at 2.42 to 2.44 Å."}, "B": {"r2SCAN_energy_eV": 0.31, "is": "Sb between the sites, with a displaced O atom 2.0 Å from it. Nearest to the guest are 1 O at 2.02 Å and 2 Si at 2.43 Å."}, "C": {"r2SCAN_energy_eV": 0.35, "is": "Sb between the sites. Nearest to the guest are 2 O at 2.36 to 2.40 Å and 2 Si at 2.53 Å."}, "D": {"r2SCAN_energy_eV": 0.35, "is": "Sb between the sites. Nearest to the guest are 1 O at 2.37 Å, 1 Si at 2.44 Å, 1 N at 2.55 Å, 1 N at 2.92 Å and 1 Si at 2.97 Å."}, "E": {"r2SCAN_energy_eV": 0.37, "is": "Sb between the sites, with a displaced O atom 3.1 Å from it. Nearest to the guest are 2 N at 2.46 Å, 2 Si at 2.55 to 2.56 Å, 1 O at 2.92 Å and 2 N at 3.05 Å."}, "F": {"r2SCAN_energy_eV": 0.43, "is": "Sb between the sites. Nearest to the guest are 1 O at 2.07 Å and 1 Si at 2.44 Å."}, "G": {"r2SCAN_energy_eV": 0.54, "is": "Sb between the sites. Nearest to the guest are 1 N at 2.45 Å, 1 O at 2.47 Å, 1 Si at 2.51 Å, 3 Si at 2.80 to 2.95 Å, 3 N at 2.97 to 3.06 Å and 1 O at 2.98 Å."}}, "hops": [{"hop": 1, "between": ["C", "A"], "largest_moves": "O by 2.3 Å and Sb by 0.7 Å", "r2SCAN_energies_along_it_eV": [0.35, 0.59, 0.51, 0.52, 0.37, 0.15, 0.0]}, {"hop": 2, "between": ["C", "G"], "largest_moves": "Sb by 0.8 Å", "r2SCAN_energies_along_it_eV": [0.35, 0.5, 0.71, 0.56, 0.54]}, {"hop": 3, "between": ["G", "F"], "largest_moves": "O by 0.7 Å and Sb by 0.6 Å", "r2SCAN_energies_along_it_eV": [0.54, 0.59, 0.61, 0.51, 0.43]}, {"hop": 4, "between": ["D", "F"], "largest_moves": "O by 1.6 Å and Sb by 1.3 Å", "r2SCAN_energies_along_it_eV": [0.35, 0.4, 0.51, 0.72, 0.8, 0.68, 0.52, 0.43], "is_the_highest": true}, {"hop": 5, "between": ["D", "A"], "largest_moves": "O by 2.8 Å and Sb by 0.7 Å", "r2SCAN_energies_along_it_eV": [0.35, 0.42, 0.42, 0.56, 0.51, 0.51, 0.37, 0.09, 0.0]}], "a_sequence_of_hops_that_repeats": [1, 2, 3, 4, 5], "at_the_highest_saddle": "Nearest to the guest are 1 O at 2.04 Å and 1 Si at 2.37 Å."}, "r2SCAN_as_relaxed_by_sites_in_the_supercell_eV": {"80": 0.8, "240": 0.8, "80, for the larger cell's form and saddle": 0.8}, "structures": {"about": "The cells are the host's r²SCAN ones. The atoms are those within 4.5 Å of the guest, in Å from it, as r²SCAN relaxed them. The saddle needn't lie beside the lowest form.", "space_group": "Cmc2_1 (36)", "conventional_cell_ang": [[8.884, 0.0, 0.0], [0.0, 5.501, 0.0], [0.0, 0.0, 4.856]], "supercell_ang": [[8.884, 11.003, 0.0], [8.884, -11.003, 0.0], [8.884, 0.0, -14.568]], "lowest_form": ["Sb 0.00 0.00 0.00", "O 0.55 0.42 -1.84", "Si 1.87 -1.53 0.11", "Si -1.92 -1.50 0.01", "N 2.94 -0.37 -0.64", "O -0.06 1.99 2.36", "N -3.00 -0.31 -0.70", "N 1.90 2.36 -0.65", "Si 2.95 1.22 0.10", "N -2.13 -1.69 1.73", "N 2.52 1.05 1.79", "Si 1.30 1.96 -2.28", "N -2.08 2.44 -0.72", "N 2.12 -1.77 1.80", "Si -3.08 1.25 0.06", "N -2.63 1.09 1.73", "N 1.95 -3.07 -0.67", "Si 1.53 2.28 2.52", "O -0.19 2.41 -2.85", "N -2.11 -3.05 -0.70", "Si -1.65 2.30 2.50", "Si 2.91 -0.45 -2.38", "Si -1.74 2.36 -2.42", "Si 2.91 -0.45 2.56", "Si -2.99 -0.43 2.51", "Si -3.08 -0.43 -2.41", "N 1.96 -1.71 -3.10", "O -0.05 -3.40 2.23", "N -2.07 -1.66 -3.09", "Si 1.52 3.88 0.06", "N 2.55 1.06 -3.13", "O -0.06 4.20 -0.17", "Si 1.51 -3.17 -2.33", "N -2.64 1.07 -3.12", "Si -1.64 3.94 0.05", "O -0.08 -3.44 -2.52", "Si -1.67 -3.17 -2.35", "Si -1.64 -3.17 2.47", "Si 1.54 -3.21 2.52"], "highest_saddle": ["Sb 0.00 0.00 0.00", "O 0.59 -1.46 1.30", "Si -1.75 -1.40 0.78", "O 0.08 2.17 -1.88", "Si 2.12 -1.71 1.01", "N 2.90 -0.40 0.17", "N -3.03 -0.34 0.12", "N -1.97 2.44 0.06", "Si -1.52 2.33 -1.59", "Si 1.68 2.27 -1.55", "N 2.16 2.41 0.10", "Si -2.94 1.22 0.86", "Si -2.94 -0.46 -1.60", "Si 3.07 1.16 0.90", "Si 3.04 -0.50 -1.55", "N -1.98 -1.71 -2.34", "N -2.42 1.05 -2.32", "N -1.93 -3.02 0.12", "N -1.93 -1.69 2.51", "N 2.60 1.01 -2.30", "N 2.16 -1.76 -2.32", "O 0.10 1.93 3.10", "N -2.49 1.08 2.54", "N 2.62 0.97 2.56", "Si -1.48 -3.15 -1.53", "O 0.11 -3.46 -1.72", "N 2.25 -3.15 0.09", "Si 1.71 -3.22 -1.52", "N 2.58 -1.92 2.64", "O 0.13 4.14 0.61", "Si -1.46 3.90 0.85", "Si -1.48 2.26 3.28", "O 0.11 -1.24 -4.14", "Si 1.68 2.22 3.31", "Si 1.72 3.88 0.87", "Si -2.79 -0.45 3.30"]}, "warnings_in_any_run_including_those_set_aside": {"cutoff_below_recommended": "The cutoff of 420 eV is below the recommended 500 eV.", "neb_end_point": "The first end point is at least 0.058 eV higher than another geometry on the same side of the energy maximum, so the barrier from this end point is underestimated.", "barrier_in_doubt": "The path is highest at an end point, so it has no barrier, to the accuracy of force_tolerance.", "lost_moment": "An atom or the cell lost its initial magnetic moment."}, "run_times": ["a first look at one charge, with several r²SCAN relaxations side by side, in our DFT code (81 atoms): 167 s on 16 vCPUs (AMD EPYC).", "a stretch of the search, which is many r²SCAN relaxations and elastic bands, in our DFT code, 6 runs (81 to 241 atoms): 526 to 7,639 s each on 16 vCPUs (AMD EPYC).", "r²SCAN single point, in our DFT code, 2 runs (81 atoms): 17 to 19 s each on 16 vCPUs (AMD EPYC).", "r²SCAN single point, at the higher cutoff and on the finer mesh, in our DFT code, 5 runs (241 atoms): 38 to 49 s each on 16 vCPUs (AMD EPYC).", "relaxations in r²SCAN and then in HSE06, in our DFT code (81 atoms): 58 s on 16 vCPUs (AMD EPYC).", "elastic bands in r²SCAN and then in HSE06, with their ends' relaxations, in our DFT code, 4 runs (81 atoms): 229 to 375 s each on 16 vCPUs (AMD EPYC).", "HSE06 single point, in our DFT code (81 atoms): 31 s on 16 vCPUs (AMD EPYC).", "r²SCAN single points that test a closed shell against spin-polarised states, in our DFT code (241 atoms): 165 s on 16 vCPUs (AMD EPYC).", "r²SCAN and HSE06 single points that test a closed shell against spin-polarised states, in our DFT code, 2 runs (81 atoms): 140 to 152 s each on 16 vCPUs (AMD EPYC)."]}